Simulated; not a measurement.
{"series": "Ions by the loss of H from MH2(NHMe), in the gas", "what_changes": "the central atom, M", "about": "These values are gathered from the members' own records, and the series may have further members that aren't given here. A pair of members is compared in the methods that have both. The methods disagree on it if two put it in opposite orders, each by more than any stated margin, and it's otherwise too close to tell if one is within that margin. Signs are counted likewise. A percentage is null where the mean size is within the margin. Agreement between methods doesn't show that they're right.", "quantities": [{"quantity": "the threshold at 0 K of dissociative attachment, with the electron on what is lost, in eV", "methods_and_checks": ["A threshold is the least energy that an electron has to bring for the parts at rest, with no barrier or resonance calculated, and a negative one means that the step gives out energy. Single points in PySCF, in a triple-zeta basis with diffuse functions (quadruple zeta for CCSD(T)), on ωB97X-D3(BJ) structures, with a shared spin–orbit shift and, unless the value is vertical, zero-point energy. A member may never have been made. Each ion has the lowest form that any start reached. Other isomers weren't searched for, and may lie lower. Thresholds of attachment aren't checked against measurements."], "members": [{"member": "e⁻ + BH2(NHMe) → BH(NHMe) + H⁻", "ωB97M-V": 3.81, "PBE0-D3(BJ)": 3.75, "r²SCAN-D4": 3.61, "B2GP-PLYP-D3(BJ)": 3.94, "CCSD(T)": 3.8}, {"member": "e⁻ + AlH2(NHMe) → AlH(NHMe) + H⁻", "ωB97M-V": 2.96, "PBE0-D3(BJ)": 2.85, "r²SCAN-D4": 2.78, "B2GP-PLYP-D3(BJ)": 3.06, "CCSD(T)": 2.93}, {"member": "e⁻ + GaH2(NHMe) → GaH(NHMe) + H⁻", "ωB97M-V": 2.72, "PBE0-D3(BJ)": 2.76, "r²SCAN-D4": 2.69, "B2GP-PLYP-D3(BJ)": 2.91, "CCSD(T)": 2.79}, {"member": "e⁻ + InH2(NHMe) → InH(NHMe) + H⁻", "ωB97M-V": 2.34, "PBE0-D3(BJ)": 2.35, "r²SCAN-D4": 2.26, "B2GP-PLYP-D3(BJ)": 2.46, "CCSD(T)": 2.35}, {"member": "e⁻ + PH2(NHMe) → PH(NHMe) + H⁻", "ωB97M-V": 2.44, "PBE0-D3(BJ)": 2.47, "r²SCAN-D4": 2.36, "B2GP-PLYP-D3(BJ)": 2.59, "CCSD(T)": 2.48}, {"member": "e⁻ + AsH2(NHMe) → AsH(NHMe) + H⁻", "ωB97M-V": 2.11, "PBE0-D3(BJ)": 2.2, "r²SCAN-D4": 2.11, "B2GP-PLYP-D3(BJ)": 2.29, "CCSD(T)": 2.19}, {"member": "e⁻ + SbH2(NHMe) → SbH(NHMe) + H⁻", "ωB97M-V": 1.92, "PBE0-D3(BJ)": 2.01, "r²SCAN-D4": 1.91, "B2GP-PLYP-D3(BJ)": 2.1, "CCSD(T)": 1.99}], "agreement": {"margin": 0.05, "all methods": {"on_each_member's_sign": {"agree": 7, "disagree": 0}, "on_each_pair's_order": {"agree": 21, "disagree": 0}}, "PBE0-D3(BJ) against ωB97M-V": {"on_each_member's_sign": {"agree": 7, "disagree": 0}, "on_each_pair's_order": {"agree": 21, "disagree": 0}, "mean_difference": 0.0129, "mean_absolute_difference_as_percent_of_the_mean_size": 2.3, "mean_absolute_difference_in_changes_between_members_as_percent_of_their_mean_size": 12.0}, "r²SCAN-D4 against ωB97M-V": {"on_each_member's_sign": {"agree": 7, "disagree": 0}, "on_each_pair's_order": {"agree": 21, "disagree": 0}, "mean_difference": -0.0829, "mean_absolute_difference_as_percent_of_the_mean_size": 3.2, "mean_absolute_difference_in_changes_between_members_as_percent_of_their_mean_size": 12.8}, "B2GP-PLYP-D3(BJ) against ωB97M-V": {"on_each_member's_sign": {"agree": 7, "disagree": 0}, "on_each_pair's_order": {"agree": 21, "disagree": 0}, "mean_difference": 0.15, "mean_absolute_difference_as_percent_of_the_mean_size": 5.7, "mean_absolute_difference_in_changes_between_members_as_percent_of_their_mean_size": 5.7}, "CCSD(T) against ωB97M-V": {"on_each_member's_sign": {"agree": 7, "disagree": 0}, "on_each_pair's_order": {"agree": 21, "disagree": 0}, "mean_difference": 0.0329, "mean_absolute_difference_as_percent_of_the_mean_size": 1.7, "mean_absolute_difference_in_changes_between_members_as_percent_of_their_mean_size": 7.1}}}, {"quantity": "the threshold at 0 K of dissociative ionisation, in eV", "methods_and_checks": ["A threshold is the least energy that an electron has to bring for the parts at rest, with no barrier or resonance calculated, and a negative one means that the step gives out energy. Single points in PySCF, in a triple-zeta basis with diffuse functions (quadruple zeta for CCSD(T)), on ωB97X-D3(BJ) structures, with a shared spin–orbit shift and, unless the value is vertical, zero-point energy. A member may never have been made. Each ion has the lowest form that any start reached. Other isomers weren't searched for, and may lie lower. The check that follows covers only the members that are marked as within it. On 16 measured thresholds of dissociative ionisation (of halomethanes, three hydrides and three carbonyls), ωB97M-V is off by a mean of 0.25 eV (2.1%), which passes the limit of 3% that was set beforehand, as do its trends."], "members": [{"member": "e⁻ + BH2(NHMe) → BH(NHMe)⁺ + H + 2 e⁻", "ωB97M-V": 11.06, "PBE0-D3(BJ)": 11.09, "r²SCAN-D4": 11.12, "B2GP-PLYP-D3(BJ)": 11.03, "CCSD(T)": 11.15}, {"member": "e⁻ + AlH2(NHMe) → AlH(NHMe)⁺ + H + 2 e⁻", "ωB97M-V": 10.33, "PBE0-D3(BJ)": 10.28, "r²SCAN-D4": 10.38, "B2GP-PLYP-D3(BJ)": 10.27, "CCSD(T)": 10.4}, {"member": "e⁻ + GaH2(NHMe) → GaH(NHMe)⁺ + H + 2 e⁻", "ωB97M-V": 10.11, "PBE0-D3(BJ)": 10.02, "r²SCAN-D4": 10.16, "B2GP-PLYP-D3(BJ)": 10.02, "CCSD(T)": 10.18}, {"member": "e⁻ + InH2(NHMe) → InH(NHMe)⁺ + H + 2 e⁻", "ωB97M-V": 9.61, "PBE0-D3(BJ)": 9.47, "r²SCAN-D4": 9.57, "B2GP-PLYP-D3(BJ)": 9.47, "CCSD(T)": 9.62}, {"member": "e⁻ + PH2(NHMe) → PH(NHMe)⁺ + H + 2 e⁻", "ωB97M-V": 10.1, "PBE0-D3(BJ)": 10.14, "r²SCAN-D4": 10.15, "B2GP-PLYP-D3(BJ)": 10.03, "CCSD(T)": 10.11}, {"member": "e⁻ + AsH2(NHMe) → AsH(NHMe)⁺ + H + 2 e⁻", "ωB97M-V": 9.88, "PBE0-D3(BJ)": 9.86, "r²SCAN-D4": 9.88, "B2GP-PLYP-D3(BJ)": 9.75, "CCSD(T)": 9.86}, {"member": "e⁻ + SbH2(NHMe) → SbH(NHMe)⁺ + H + 2 e⁻", "ωB97M-V": 9.66, "PBE0-D3(BJ)": 9.57, "r²SCAN-D4": 9.58, "B2GP-PLYP-D3(BJ)": 9.46, "CCSD(T)": 9.57}], "agreement": {"margin": 0.05, "all methods": {"on_each_member's_sign": {"agree": 7, "disagree": 0}, "on_each_pair's_order": {"agree": 19, "disagree": 1, "too_close_to_tell": 1}}, "PBE0-D3(BJ) against ωB97M-V": {"on_each_member's_sign": {"agree": 7, "disagree": 0}, "on_each_pair's_order": {"agree": 19, "disagree": 0, "too_close_to_tell": 2}, "mean_difference": -0.0457, "mean_absolute_difference_as_percent_of_the_mean_size": 0.7, "mean_absolute_difference_in_changes_between_members_as_percent_of_their_mean_size": 14.4}, "r²SCAN-D4 against ωB97M-V": {"on_each_member's_sign": {"agree": 7, "disagree": 0}, "on_each_pair's_order": {"agree": 19, "disagree": 0, "too_close_to_tell": 2}, "mean_difference": 0.0129, "mean_absolute_difference_as_percent_of_the_mean_size": 0.5, "mean_absolute_difference_in_changes_between_members_as_percent_of_their_mean_size": 11.0}, "B2GP-PLYP-D3(BJ) against ωB97M-V": {"on_each_member's_sign": {"agree": 7, "disagree": 0}, "on_each_pair's_order": {"agree": 19, "disagree": 0, "too_close_to_tell": 2}, "mean_difference": -0.103, "mean_absolute_difference_as_percent_of_the_mean_size": 1.0, "mean_absolute_difference_in_changes_between_members_as_percent_of_their_mean_size": 12.3}, "CCSD(T) against ωB97M-V": {"on_each_member's_sign": {"agree": 7, "disagree": 0}, "on_each_pair's_order": {"agree": 19, "disagree": 0, "too_close_to_tell": 2}, "mean_difference": 0.02, "mean_absolute_difference_as_percent_of_the_mean_size": 0.5, "mean_absolute_difference_in_changes_between_members_as_percent_of_their_mean_size": 13.2}}}, {"quantity": "the threshold at 0 K of dissociative attachment, with the electron on what remains, in eV", "methods_and_checks": ["A threshold is the least energy that an electron has to bring for the parts at rest, with no barrier or resonance calculated, and a negative one means that the step gives out energy. Single points in PySCF, in a triple-zeta basis with diffuse functions (quadruple zeta for CCSD(T)), on ωB97X-D3(BJ) structures, with a shared spin–orbit shift and, unless the value is vertical, zero-point energy. A member may never have been made. Each ion has the lowest form that any start reached. Other isomers weren't searched for, and may lie lower. Thresholds of attachment aren't checked against measurements."], "members": [{"member": "e⁻ + BH2(NHMe) → BH(NHMe)⁻ + H", "ωB97M-V": 4.57, "PBE0-D3(BJ)": 4.49, "r²SCAN-D4": 4.49, "B2GP-PLYP-D3(BJ)": 4.6, "CCSD(T)": 4.5}, {"member": "e⁻ + AlH2(NHMe) → AlH(NHMe)⁻ + H", "ωB97M-V": 2.64, "PBE0-D3(BJ)": 2.5, "r²SCAN-D4": 2.6, "B2GP-PLYP-D3(BJ)": 2.68, "CCSD(T)": 2.61}, {"member": "e⁻ + GaH2(NHMe) → GaH(NHMe)⁻ + H", "ωB97M-V": 2.2, "PBE0-D3(BJ)": 2.16, "r²SCAN-D4": 2.19, "B2GP-PLYP-D3(BJ)": 2.25, "CCSD(T)": 2.24}, {"member": "e⁻ + InH2(NHMe) → InH(NHMe)⁻ + H", "ωB97M-V": 1.52, "PBE0-D3(BJ)": 1.43, "r²SCAN-D4": 1.43, "B2GP-PLYP-D3(BJ)": 1.43, "CCSD(T)": 1.46}, {"member": "e⁻ + PH2(NHMe) → PH(NHMe)⁻ + H", "ωB97M-V": 2.55, "PBE0-D3(BJ)": 2.5, "r²SCAN-D4": 2.5, "B2GP-PLYP-D3(BJ)": 2.54, "CCSD(T)": 2.51}, {"member": "e⁻ + AsH2(NHMe) → AsH(NHMe)⁻ + H", "ωB97M-V": 2.03, "PBE0-D3(BJ)": 2.0, "r²SCAN-D4": 2.02, "B2GP-PLYP-D3(BJ)": 2.02, "CCSD(T)": 2.01}, {"member": "e⁻ + SbH2(NHMe) → SbH(NHMe)⁻ + H", "ωB97M-V": 1.59, "PBE0-D3(BJ)": 1.55, "r²SCAN-D4": 1.59, "B2GP-PLYP-D3(BJ)": 1.58, "CCSD(T)": 1.57}], "agreement": {"margin": 0.05, "all methods": {"on_each_member's_sign": {"agree": 7, "disagree": 0}, "on_each_pair's_order": {"agree": 20, "disagree": 0, "too_close_to_tell": 1}}, "PBE0-D3(BJ) against ωB97M-V": {"on_each_member's_sign": {"agree": 7, "disagree": 0}, "on_each_pair's_order": {"agree": 20, "disagree": 0, "too_close_to_tell": 1}, "mean_difference": -0.0671, "mean_absolute_difference_as_percent_of_the_mean_size": 2.7, "mean_absolute_difference_in_changes_between_members_as_percent_of_their_mean_size": 4.0}, "r²SCAN-D4 against ωB97M-V": {"on_each_member's_sign": {"agree": 7, "disagree": 0}, "on_each_pair's_order": {"agree": 21, "disagree": 0}, "mean_difference": -0.04, "mean_absolute_difference_as_percent_of_the_mean_size": 1.6, "mean_absolute_difference_in_changes_between_members_as_percent_of_their_mean_size": 3.8}, "B2GP-PLYP-D3(BJ) against ωB97M-V": {"on_each_member's_sign": {"agree": 7, "disagree": 0}, "on_each_pair's_order": {"agree": 21, "disagree": 0}, "mean_difference": 0.0, "mean_absolute_difference_as_percent_of_the_mean_size": 1.4, "mean_absolute_difference_in_changes_between_members_as_percent_of_their_mean_size": 4.8}, "CCSD(T) against ωB97M-V": {"on_each_member's_sign": {"agree": 7, "disagree": 0}, "on_each_pair's_order": {"agree": 21, "disagree": 0}, "mean_difference": -0.0286, "mean_absolute_difference_as_percent_of_the_mean_size": 1.6, "mean_absolute_difference_in_changes_between_members_as_percent_of_their_mean_size": 3.7}}}]}